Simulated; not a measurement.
{"formula": "Sr2Zn(OH)6", "space_group": "P2_1/c", "property": "Seebeck coefficient against doping and temperature", "of": {"carriers": "electrons"}, "method": {"name": "Boltzmann equation at a constant relaxation time, on HSE06's bands with spin–orbit coupling, as our own script fitted them to its levels and r²SCAN's", "program": "The DFT code and BoltzTraP2 26.3.1", "known_error": "In our only tests with gaps over 1 eV in r²SCAN, on three oxides and TiCoSb, whose gaps reach 2.2 eV, it fell short of all 14 measured coefficients, typically by a third. Our checks add no k-points between the lines that a note describes, so a value can occasionally be off by several times what they show, above all where many bands cross near an edge, as in a supercell."}, "notes": ["Each mass is that of one parabolic band with as many electrons and the same conductivity or Seebeck coefficient.", "The values without an axis are for grains of all orientations side by side. In so low a symmetry the axes are the conductivity's principal ones, which are found anew at each doping and temperature.", "While one sign of carrier conducts, the coefficient depends on how the relaxation time changes with energy, and not on its length. The second set of values has scattering in proportion to the density of states, which in doped crystals missed measurements by more, nearly always falling short, and sometimes had the wrong sign.", "The highest power factor is sought among the dopings of 10¹⁷ to 10²¹ per cm³ that give the coefficient the carriers' own sign, and leave the Fermi level within 0.5 eV of the gap.", "Doping only moves the Fermi level in the static crystal's bands, which is crude at 10²¹ per cm³. Phonon drag and polarons are left out, and whether the crystal can be so doped or so heated isn't calculated.", "The remaining notes are on the crystal's structure and ground state.", "The gap in r²SCAN is typically 20 to 30% too narrow, by our tests."], "caution": "Some of these results are doubtful; see the notes after them.", "values": {"net_doping_per_cm3": [1e+18, 1e+19, 1e+20, 1e+21], "seebeck_coefficient_microvolt_per_K": {"300 K": [-378, -189, -57, null], "600 K": [-468, -273, -106, null], "900 K": [-521, -325, -145, null]}, "seebeck_coefficient_with_scattering_by_density_of_states_microvolt_per_K": {"300 K": [-334, -150, -36, null], "600 K": [-421, -228, -73, null], "900 K": [-473, -278, -105, null]}, "seebeck_coefficient_by_axis_microvolt_per_K": {"best conducting": {"300 K": [-378, -190, -57, null], "600 K": [-468, -273, -106, null], "900 K": [-521, -325, -145, null]}, "second": {"300 K": [-377, -189, -57, null], "600 K": [-467, -273, -106, null], "900 K": [-520, -324, -144, null]}, "third": {"300 K": [-378, -189, -57, null], "600 K": [-468, -273, -106, null], "900 K": [-521, -325, -145, null]}}, "conductivity_over_relaxation_time_1e18_per_ohm_m_s": {"300 K": [0.068, 0.68, 6.5, null], "600 K": [0.067, 0.67, 6.5, null], "900 K": [0.065, 0.65, 6.4, null]}, "conductivity_over_relaxation_time_by_axis_1e18_per_ohm_m_s": {"best conducting": {"300 K": [0.069, 0.69, 6.6, null], "600 K": [0.068, 0.67, 6.5, null], "900 K": [0.066, 0.66, 6.5, null]}, "second": {"300 K": [0.069, 0.68, 6.5, null], "600 K": [0.067, 0.67, 6.5, null], "900 K": [0.066, 0.65, 6.3, null]}, "third": {"300 K": [0.067, 0.67, 6.4, null], "600 K": [0.066, 0.66, 6.4, null], "900 K": [0.065, 0.64, 6.3, null]}}, "fermi_level_above_the_conduction_band_bottom_eV": {"300 K": [-0.05, 0.03, 0.19, null], "600 K": [-0.15, -0.02, 0.17, null], "900 K": [-0.28, -0.09, 0.15, null]}, "conductivity_mass_in_electron_masses": {"300 K": [0.41, 0.41, 0.43, null], "600 K": [0.42, 0.42, 0.44, null], "900 K": [0.43, 0.43, 0.44, null]}, "seebeck_mass_in_electron_masses": {"300 K": [0.41, 0.41, 0.41, null], "600 K": [0.41, 0.41, 0.41, null], "900 K": [0.41, 0.41, 0.42, null]}, "highest_power_factor_over_relaxation_time_1e10_W_per_m_K2_s": {"300 K": 2.7, "600 K": 7.4, "900 K": 13}, "doping_at_that_power_factor_per_cm3": {"300 K": 2e+19, "600 K": 6e+19, "900 K": 1e+20}, "seebeck_coefficient_at_that_power_factor_microvolt_per_K": {"300 K": -132, "600 K": -134, "900 K": -135}, "gap_of_these_bands_eV": 5.46}, "structure": {"cell": {"a": 5.716, "b": 6.184, "c": 9.849, "beta": 124.78}, "sites": [["Sr", "4e", 0.2812, 0.0753, 0.746], ["Zn", "2a", 0, 0, 0], ["O", "4e", 0.1415, 0.0314, 0.2473], ["O", "4e", 0.2172, 0.7191, 0.0484], ["O", "4e", 0.3878, 0.2107, 0.0556], ["H", "4e", 0.2906, 0.5755, 0.8093], ["H", "4e", 0.3029, 0.7177, 0.9874], ["H", "4e", 0.2868, 0.1818, 0.469]], "relaxed_in": "r²SCAN", "starting_structure": "a measured one from the Crystallography Open Database"}, "ground_state": {"method": "r²SCAN", "program": "dft", "energy_above_hull_meV_per_atom": 0, "magnetic_order": "none"}, "notes_on_the_results": {"notes": ["The bands are r²SCAN's, corrected by a fit to HSE06's own levels at 38 k-points. Near the edges the fit misses a point that is left out of it by about 1 meV, on average.", "The bands have a gap of 5.46 eV, against a gap of 4.18 eV in r²SCAN with spin–orbit coupling.", "Within 0.3 eV of their bottom, the conduction bands have minima at Γ (one valley).", "The sums count the calculated bands' states within 1.2 eV of the band edges, with BoltzTraP2's limit on the Fermi function's argument (fd._FD_XMAX) set to 60. For the second set, our script finds the mean squared velocity at each energy in bins of 0.005 meV, on up to eight randomly shifted k-meshes.", "BoltzTraP2 interpolated the bands from 844 k-points that symmetry leaves distinct, and misses further points near the edges by about 1 meV. The crystal's lattice planes lie up to 8.1 Å apart, so each k-point near a band edge was put on a line of 16 across the zone, at right angles to those planes. As a check, the sums were repeated with lines of half as many, and with a Fourier series that is smoother from one line to the next, each time with other random shifts. That changes the given tables of Seebeck coefficients and conductivities by 4% or less, with a coefficient's size taken as at least 86 μV/K and at most 500.", "A null Seebeck coefficient at one doping is where the Fermi level would lie over 0.5 eV beyond the gap, which wasn't calculated."]}, "run_times": {"this_property": ["r²SCAN+SOC single point with band energies, 5 runs (30 atoms, 36 k-points): from 19 s (bands at 8 k-points) to 45 s (bands at 62 k-points) on 16 vCPUs (Intel Xeon), summing to 2.7 min.", "Gaussian-process model of a hybrid's correction to the bands, 3 runs: 1 to 2 s each on 4 vCPUs (Intel Xeon), summing to 4 s.", "HSE06+SOC single point with band energies, 3 runs (30 atoms, 18 k-points, light settings): from 71 s (bands at 9 k-points) to 4.7 min (bands at 12 k-points) on 16 vCPUs, summing to 9.1 min.", "r²SCAN+SOC single point with band energies, 7 runs (30 atoms, 36 k-points, bands at 103 k-points): 95 s to 5.7 min each on 16 vCPUs (Intel Xeon), summing to 20 min.", "BoltzTraP2, band interpolation and Boltzmann transport, 3 runs (30 atoms, 12 bands): from 16 s to 27 s (both of those: 844 irreducible k-points) on 4 vCPUs (AMD EPYC), summing to 60 s.", "BoltzTraP2, band interpolation and search for valleys (30 atoms, 12 bands, 129 irreducible k-points): 4 s on 4 vCPUs (AMD EPYC).", "Together these used 8.5 vCPU-hours."]}}